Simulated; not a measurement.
{"material": "amorphous Si₄₆Mg₂₂Al₁₇Zr₁₅ oxide", "nominal_atomic_percent": {"Al": 6.31, "Mg": 8.16, "O": 62.89, "Si": 17.07, "Zr": 5.57}, "how_its_cells_were_made": "The learned potential PET-MAD-S 1.6 cooled 6 melts of about 99 atoms (starting temperature 3700 to 4300 K) at 82 to 94 K/ps, with its pressure corrected to DFT's, to 45% of their starting temperature, and then to 300 K in a few ps. VASP, in r²SCAN+rVV10 without spin, then relaxed each glass's atoms and volume at 0 K. Springs kept the hot anions from pairing. So fast a quench leaves more disorder than a real glass has, and the composition may really crystallise or unmix.", "cell": "Number 6 of 6. One cell's values scatter about the glass's.", "atoms_in_the_cell": {"Al": 8, "Mg": 8, "O": 64, "Si": 17, "Zr": 5}, "structure": {"method": "A learned potential's quench, last relaxed in r²SCAN+rVV10 by our DFT code.", "cubic_cell_side_angstrom": 10.848, "positions_angstrom": {"Al": [[3.79, 1.58, 9.42], [6.08, 8.83, 5.57], [10.37, 10.57, 1.56], [0.27, 2.8, 2.57], [5.34, 5.75, 4.67], [7.94, 0.76, 9.48], [0.81, 1.96, 10.72], [8.35, 1.32, 1.84]], "Mg": [[4.85, 7.81, 2.15], [4.75, 2.51, 4.41], [3.57, 5.84, 10.0], [7.76, 6.83, 3.71], [0.13, 1.38, 5.47], [7.13, 9.62, 2.28], [3.46, 7.75, 6.87], [9.47, 9.81, 5.33]], "O": [[3.91, 7.29, 8.7], [5.15, 4.13, 5.51], [2.97, 3.66, 6.93], [9.07, 0.94, 5.1], [7.4, 9.98, 5.45], [5.35, 9.62, 1.37], [3.45, 4.52, 1.05], [0.61, 9.43, 2.19], [8.66, 10.41, 1.39], [4.88, 6.73, 0.45], [1.92, 5.2, 8.92], [10.16, 6.67, 2.51], [4.54, 9.48, 9.68], [4.87, 4.93, 8.29], [5.26, 8.75, 7.13], [0.39, 5.03, 6.96], [9.2, 10.47, 9.12], [8.0, 3.68, 6.28], [6.46, 0.24, 10.22], [4.0, 0.77, 0.17], [0.51, 10.56, 4.57], [3.99, 6.11, 6.02], [10.53, 4.23, 1.63], [10.15, 1.39, 2.18], [10.55, 3.13, 9.96], [6.96, 7.65, 2.05], [3.93, 0.69, 7.98], [5.59, 3.03, 2.44], [1.63, 2.3, 1.44], [7.01, 4.84, 1.02], [1.56, 7.41, 7.28], [4.26, 6.1, 3.22], [8.94, 6.12, 10.75], [4.12, 1.0, 2.99], [6.32, 7.2, 4.99], [9.07, 8.37, 4.04], [9.67, 6.03, 4.89], [6.82, 5.06, 3.65], [10.43, 9.09, 6.74], [8.3, 1.87, 0.05], [7.25, 0.63, 3.17], [2.8, 9.53, 3.57], [10.48, 2.7, 6.92], [7.24, 4.13, 9.46], [3.25, 3.55, 3.36], [10.15, 8.58, 10.65], [6.58, 7.77, 9.34], [0.08, 3.1, 4.28], [2.42, 9.61, 6.73], [7.91, 1.49, 7.9], [0.24, 0.23, 10.81], [4.77, 2.97, 10.02], [6.52, 1.68, 5.48], [5.21, 9.51, 4.14], [2.11, 2.14, 9.54], [1.7, 5.63, 2.69], [1.64, 1.3, 6.82], [8.2, 3.1, 2.25], [5.79, 2.78, 7.65], [10.52, 6.75, 8.81], [0.68, 6.37, 0.35], [0.87, 7.93, 4.33], [0.98, 9.56, 8.87], [3.76, 0.54, 5.36]], "Si": [[7.16, 2.42, 6.86], [4.2, 4.66, 6.76], [10.52, 9.91, 9.75], [5.16, 8.3, 8.75], [10.26, 7.28, 4.03], [1.18, 9.42, 3.68], [2.94, 0.36, 6.78], [3.99, 10.56, 3.94], [3.2, 5.0, 2.61], [10.25, 6.99, 10.37], [7.55, 0.62, 4.76], [6.86, 4.02, 2.41], [5.15, 10.4, 10.84], [5.77, 3.72, 8.96], [0.37, 5.69, 1.79], [0.92, 6.11, 8.03], [1.0, 8.98, 7.35]], "Zr": [[3.8, 2.48, 1.51], [8.78, 3.82, 0.02], [1.26, 3.21, 7.91], [9.83, 4.13, 5.68], [6.81, 6.76, 0.24]]}}, "density": {"method": "The volume that VASP's r²SCAN+rVV10 gave after the learned potential's quench.", "known_error": "It was 4% from the measured density (root mean square) in 45 oxide glasses and dense films.", "g_per_cm3": 3.08}, "thermal_conductivity": {"method": "Calculated by the harmonic theory of Allen and Feldman, in r²SCAN+rVV10 without spin, by our plane-wave PAW DFT code. That relaxed the cell's atoms again at its volume, to 0.003 eV/Å, and found its force constants by perturbation theory, at 500 eV and Γ. They were interpolated to 4×4×4 wavevectors, with the long-ranged forces of the Born charges. A mode's diffusivity sums its couplings to the others by the heat flux, and we gave that sum's delta function a Gaussian's standard deviation of 1.4 meV, which is four spacings of the lower half of the modes. The modes have Bose–Einstein statistics, and the structure is frozen at every temperature. Anharmonicity, the long free paths of sound waves, any electrons' heat and a film's interfaces are left out.", "known_error": "It usually reads low, and it failed its check on films. For about 55 bulk oxide glasses at room temperature, it gave a median 0.8 of the measured value, and 0.65 to 1.1 for eight in ten. About a quarter of those were measured as diffusivities, which we multiplied by our own heat capacities. For 19 oxide and nitride films the median was 0.8 too, but that range was 0.5 to 1.6, and it predicted the changes between one laboratory's films no better than assuming none. In–Zn and In–Ga–Zn oxides read 0.45 to 0.75, and no oxide of Hf or Zr could be checked. Other temperatures are nearly unchecked, and the cold values can be much lower still, as Si₃N₄'s was at 100 K.", "at_300_k_w_per_m_k": 0.983, "along_x_y_and_z_at_300_k_w_per_m_k": [0.946, 1.04, 0.966], "by_temperature_w_per_m_k": {"100 K": 0.464, "150 K": 0.666, "200 K": 0.808, "250 K": 0.909, "300 K": 0.983, "400 K": 1.08, "500 K": 1.14, "600 K": 1.18}}, "dielectric_response": {"method": "Perturbation theory in r²SCAN+rVV10 by our DFT code, on a shifted 2×2×2 mesh, with the ions' part from the harmonic modes at Γ. One soft mode can dominate that part in a cell.", "known_error": "These weren't themselves checked against measurements. In 356 oxide cells both constants were a median 2% above those of a method in VASP, whose static constant erred by about 25% against measured oxides. That one was 1.6 to 1.8 times too high for five of nine films with much La or Zr, and only 0.4 to 0.6 of the four highest measured constants, those of Nb₂O₅, SrTa₂O₆, LaLuO₃ and a bismuth borate.", "electronic_dielectric_constant": 2.76, "static_dielectric_constant": 8.08, "mean_born_charges_e": {"Al": 2.77, "Mg": 2.07, "O": -1.81, "Si": 3.23, "Zr": 4.5}}, "run_times": ["r²SCAN+rVV10 relaxation, perturbation theory with a field and Allen–Feldman sums in our DFT code (102 atoms): 462 s on 16 vCPUs (Intel Xeon)."]}